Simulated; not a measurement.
{"formula": "Cs2PbI3Cl", "space_group": "Immm", "property": "electric field gradients and quadrupole couplings", "method": {"name": "r²SCAN+rVV10", "program": "dft", "known_error": "In our tests on 74 crystals, 83 quadrupole couplings of various elements lay typically 10% from the measured ones, and within 25% four times in five, though small ones can be far off."}, "notes": ["The gradients are for atoms at rest. Vzz is the tensor's principal value of largest size. A coupling is the size of eQVzz/h, for the isotope's tabulated quadrupole moment Q (Stone, IAEA, INDC(NDS)-0833, 2021). A site's number counts its element's sites in the structure's order.", "Spin–orbit coupling is left out, which can move the gradients at and beside Pb and I. In our tests it moved some heavy elements' by next to nothing, and Bi's in Bi₂Se₃ by over half.", "We haven't compared a gradient at Pb with measurement, so the known error doesn't cover it.", "The remaining notes are on the crystal's structure and ground state.", "Without spin–orbit coupling, the gap in r²SCAN+rVV10 of a halide of Tl or Pb is typically about 10% too narrow.", "With spin–orbit coupling a gap in r²SCAN+rVV10 is usually too narrow, so it needn't be nearer the real one than the gap without."], "values": {"sites": {"Cs": {"Vzz_1e21_V_per_m2": -1.67, "asymmetry": 0.35, "isotope": "133Cs", "quadrupole_coupling_size_MHz": 0.138, "highest_NQR_line_MHz": 0.029}, "Pb": {"Vzz_1e21_V_per_m2": 8.53, "asymmetry": 0.19}, "I1": {"Vzz_1e21_V_per_m2": 28.4, "asymmetry": 0.1, "isotope": "127I", "quadrupole_coupling_size_MHz": 473, "highest_NQR_line_MHz": 142}, "I2": {"Vzz_1e21_V_per_m2": 15.4, "asymmetry": 0.18, "isotope": "127I", "quadrupole_coupling_size_MHz": 256, "highest_NQR_line_MHz": 76.2}, "Cl": {"Vzz_1e21_V_per_m2": 8.92, "asymmetry": 0.18, "Vzz_axis": "along a (towards a neighbouring Pb)", "isotope": "35Cl", "quadrupole_coupling_size_MHz": 17.6, "highest_NQR_line_MHz": 8.86}}}, "structure": {"cell": {"a": 5.626, "b": 6.191, "c": 19.344}, "sites": [["Cs", "4i", 0, 0, 0.3616], ["Pb", "2a", 0, 0, 0], ["I", "2d", 0.5, 0, 0.5], ["I", "4i", 0, 0, 0.1662], ["Cl", "2b", 0, 0.5, 0.5]], "relaxed_in": "r²SCAN+rVV10", "starting_structure": "a calculated one from the Alexandria database"}, "ground_state": {"method": "r²SCAN+rVV10", "program": "dft", "energy_above_hull_meV_per_atom": 40, "magnetic_order": "none"}, "notes_on_the_results": {"notes": ["By Löwdin's projections, Cl's p orbital along the axis of Vzz holds 1.70 electrons, and the two across it 1.91 each on average. These counts move charge from anions to cations, so they compare only between sites with like neighbours, and to about 0.03 electron. In our tests such counts followed large changes of a gradient, but not always those of about 10%."]}, "run_times": {"this_property": ["r²SCAN+rVV10 single point with electric field gradients (7 atoms, 144 k-points): 32 s on 4 vCPUs (Intel Xeon).", "r²SCAN+rVV10 single point (7 atoms, 144 k-points): 38 s on 4 vCPUs (Intel Xeon).", "Together these used 4.7 vCPU-minutes."]}}